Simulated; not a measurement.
{"formula": "SrSnS2", "space_group": "P2_1/c", "property": "Bader charges", "method": {"name": "r²SCAN+rVV10, with Bader's analysis of the density", "program": "our DFT code", "known_error": "In our tests on over 100 crystals, our DFT code's and VASP's mean charges of an element differed by 0.01 e in the median, and by about 0.3 e at most, in perchlorates, where our DFT code's match a calculation with all the electrons."}, "notes": ["Sites are numbered by element in the order of the structure's list, and are given only where an element's atoms differ by 0.05 e or more.", "A Bader charge is not an oxidation state: in a salt it's usually smaller, and in an alloy it also counts how the atoms share the space.", "Our own script averages the atoms' charges, and gives any maximum of the density on a bond between two like atoms of a non-metal or metalloid to those atoms.", "The values leave out spin–orbit coupling.", "The remaining notes are on the crystal's structure and ground state.", "The gap in r²SCAN+rVV10 is typically 20 to 30% too narrow, by our tests."], "structure": {"cell": {"a": 5.94, "b": 11.751, "c": 5.986, "beta": 95.4}, "sites": [["Sr", "4e", 0.0451, 0.1226, 0.2617], ["Sn", "4e", 0.4688, 0.6265, 0.7041], ["S", "4e", 0.097, 0.1236, 0.7663], ["S", "4e", 0.4479, 0.6543, 0.1357]], "relaxed_in": "r²SCAN+rVV10", "starting_structure": "a calculated one from the Open Quantum Materials Database"}, "values": {"mean_charges_e": {"Sr": 1.54, "Sn": 0.95, "S": -1.25}, "charges_of_unlike_sites_e": {"S1": -1.32, "S2": -1.17}, "mean_basin_volumes_Å3": {"Sr": 19.0, "Sn": 24.7, "S": 30.2}}, "ground_state": {"method": "r²SCAN+rVV10", "program": "our DFT code", "energy_above_hull_meV_per_atom": 0, "magnetic_order": "none"}, "run_times": {"this_property": ["Our DFT code, r²SCAN+rVV10 single point with Bader charges (16 atoms, 100 k-points): 18 s on 16 vCPUs (AMD EPYC)."]}}